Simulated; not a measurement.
{"material": "amorphous Si₉₄La₆ oxide", "nominal_atomic_percent": {"La": 2.02, "O": 66.33, "Si": 31.65}, "how_its_cells_were_made": "The learned potential PET-MAD-S 1.6 cooled 6 melts of about 101 atoms (starting temperature 4400 to 4500 K) at 96 to 99 K/ps, with its pressure corrected to DFT's, to 45% of their starting temperature, and then to 300 K in a few ps. VASP, in r²SCAN+rVV10 without spin, then relaxed each glass's atoms and volume at 0 K. Springs kept the hot anions from pairing. So fast a quench leaves more disorder than a real glass has, and the composition may really crystallise or unmix.", "cells": 6, "density": {"method": "The volume that VASP's r²SCAN+rVV10 gave after the learned potential's quench.", "known_error": "It was 4% from the measured density (root mean square) in 45 oxide glasses and dense films.", "caution": "Some of these results are doubtful; see the notes after them.", "g_per_cm3": 2.41, "notes_on_the_results": {"caution": ["In cell 1, 14% of the volume lies over 2.2 Å from any atom, where silica's cells have under 10%. Such holes can put the density, the conductivity and the dielectric constants far under a dense film's."]}}, "thermal_conductivity": {"method": "Calculated by the harmonic theory of Allen and Feldman, in r²SCAN+rVV10 without spin, by our plane-wave PAW DFT code. That relaxed each cell's atoms again at its volume, to 0.003 eV/Å, and found its force constants by perturbation theory, at 500 eV and Γ. They were interpolated to 4×4×4 wavevectors, with the long-ranged forces of the Born charges. A mode's diffusivity sums its couplings to the others by the heat flux, and we gave that sum's delta function a Gaussian's standard deviation of 1.5 meV, which is four spacings of the lower half of the modes. The modes have Bose–Einstein statistics, and the structure is frozen at every temperature. Anharmonicity, the long free paths of sound waves, any electrons' heat and a film's interfaces are left out.", "known_error": "It usually reads low, and it failed its check on films. For about 55 bulk oxide glasses at room temperature, it gave a median 0.8 of the measured value, and 0.65 to 1.1 for eight in ten. About a quarter of those were measured as diffusivities, which we multiplied by our own heat capacities. For 19 oxide and nitride films the median was 0.8 too, but that range was 0.5 to 1.6, and it predicted the changes between one laboratory's films no better than assuming none. In–Zn and In–Ga–Zn oxides read 0.45 to 0.75, and no oxide of Hf or Zr could be checked. Other temperatures are nearly unchecked, and the cold values can be much lower still, as Si₃N₄'s was at 100 K.", "numerical_tests": "In tests on three to fourteen oxide cells each, other k-points, a higher cutoff or HSE06 moved the value at 300 K by under 2%. Twice the atoms moved Al₂O₃'s by 2%, and SiO₂'s by −1 ± 8%. VASP's force constants, with our own sum, agreed within 3% in two cells.", "cautions": ["Some of these results are doubtful; see the notes after them."], "at_300_k_w_per_m_k": 0.848, "its_standard_error_over_the_cells": 0.03, "by_cell_at_300_k_w_per_m_k": {"1": 0.798, "2": 0.788, "3": 0.788, "4": 0.836, "5": 0.9, "6": 0.976}, "thermal_diffusivity_at_300_k_mm2_per_s": 0.523, "by_temperature_w_per_m_k": {"100 K": 0.423, "150 K": 0.586, "200 K": 0.701, "250 K": 0.785, "300 K": 0.848, "400 K": 0.936, "500 K": 0.991, "600 K": 1.03}, "notes_on_the_results": {"cautions": ["In cell 6, some interpolated modes away from Γ are imaginary, and are left out."]}}, "minimum_thermal_conductivity": {"method": "Cahill and Pohl's formula, for comparison, with the speeds of sound from Voigt's averages of VASP's r²SCAN+rVV10 elastic constants. For those a learned potential proposed how the ions follow a strain.", "known_error": "For about 75 oxides and nitrides, the value at 300 K was a median 1.0 times the measured one, and 0.7 to 1.6 for eight in ten. Such cells' Young's moduli average about a fifth under the measured ones, so the speeds are probably a tenth low.", "longitudinal_and_transverse_speeds_km_per_s": [5.57, 3.27], "at_300_k_w_per_m_k": 0.96, "at_high_temperature_w_per_m_k": 1.1}, "thermodynamics": {"method": "Our harmonic sums over the same r²SCAN+rVV10 modes of our DFT code, at constant volume.", "known_error": "They weren't checked against measurements. They leave out anharmonicity, expansion, the glass transition and the configurational entropy.", "heat_capacity_j_per_g_k": {"100 K": 0.247, "150 K": 0.382, "200 K": 0.495, "250 K": 0.591, "300 K": 0.672, "400 K": 0.796, "500 K": 0.88, "600 K": 0.938}, "vibrational_entropy_at_300_k_j_per_k_and_mole_of_atoms": 14.7, "zero_point_energy_mev_per_atom": 102.0}, "vibrations": {"method": "Our sums over the same harmonic r²SCAN+rVV10 modes and Allen–Feldman diffusivities of our DFT code, with the cells pooled. A participation ratio is 1 where all atoms share a mode's energy equally.", "known_error": "They weren't checked against measurements. In four cells of various glasses, VASP's wavenumbers agreed within about 5 cm⁻¹ (root mean square). So small a cell describes the lowest band poorly, and overstates a localised mode's participation ratio.", "columns": ["per cent of the modes", "their mean diffusivity in mm²/s", "per cent of the conductivity at 300 K", "their mean participation ratio at Γ", "per cent of the infrared intensity at Γ, by the Born charges of every cell"], "by_wavenumber_per_cm": {"0 to 100": [7.1, 0.888, 19.8, 0.34, 0.2], "100 to 200": [11.6, 0.723, 25.6, 0.47, 0.5], "200 to 300": [11.2, 0.615, 19.5, 0.48, 1.2], "300 to 400": [13.4, 0.462, 15.7, 0.49, 4.2], "400 to 500": [12.1, 0.334, 9.0, 0.46, 10.8], "500 to 600": [5.2, 0.269, 2.6, 0.4, 2.4], "600 to 700": [4.7, 0.367, 2.6, 0.38, 2.5], "700 to 800": [6.3, 0.319, 2.4, 0.3, 3.7], "800 to 900": [6.7, 0.167, 1.1, 0.23, 5.8], "900 to 1000": [3.6, 0.066, 0.2, 0.09, 13.5], "1000 to 1100": [8.7, 0.164, 0.8, 0.21, 40.9], "1100 to 1200": [7.4, 0.262, 0.8, 0.23, 12.0], "1200 to 1300": [2.1, 0.203, 0.1, 0.1, 2.3]}}, "dielectric_response": {"method": "Perturbation theory in r²SCAN+rVV10 by our DFT code, on a shifted 2×2×2 mesh, with the ions' part from the harmonic modes at Γ. One soft mode can dominate that part in a cell, so these are medians over every cell.", "known_error": "These weren't themselves checked against measurements. In 356 oxide cells both constants were a median 2% above those of a method in VASP, whose static constant erred by about 25% against measured oxides. That one was 1.6 to 1.8 times too high for five of nine films with much La or Zr, and only 0.4 to 0.6 of the four highest measured constants, those of Nb₂O₅, SrTa₂O₆, LaLuO₃ and a bismuth borate.", "electronic_dielectric_constant": 2.21, "static_dielectric_constant": 4.44, "mean_born_charges_e": {"La": 3.61, "O": -1.63, "Si": 3.19}}, "run_times": ["r²SCAN+rVV10 relaxation, perturbation theory with a field and Allen–Feldman sums in our DFT code, 6 runs (101 atoms): 476 to 970 s each on 16 vCPUs (AMD EPYC)."]}